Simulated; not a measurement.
{"formula": "Ti3SnO", "space_group": "Cmcm", "property": "optical response and colour of a metal", "method": {"name": "r²SCAN", "program": "dft", "known_error": "In our tests on 21 metals, its reflectance near 633 nm missed the measured one by 4 percentage points in the median, but by 19 to 28 in copper, TiN and AuAl₂, and in an earlier test by 38 in VN."}, "notes": ["The spectrum is that of independent particles, without local fields or spin–orbit coupling. The free electrons' damping isn't calculated, but taken as 0.1 eV. The transitions between bands are smeared by 0.1 eV, and their lifetimes, which would smooth peaks and dips, are left out.", "A reflectance is a flat surface's at normal incidence, and the colour is that of its mirror reflection in daylight. They and ε are means over polarisations. The film is free-standing and has that mean ε, and the sunlight is AM1.5G. The sphere is far smaller than the wavelength, and a value for a range is a mean over photon energy.", "The lowest plasmon is taken as the first energy at which ε₁ rises through zero with an ε₂ under 2, or under 5 if that zero is sharp. The strongest peak of energy loss can lie far higher. Over 8 eV ε₁ often grazes zero, so the plasmon can be many eV wide, and another zero could have counted. Its energy hasn't been tested against measurement."], "structure": {"cell": {"a": 3.129, "b": 11.186, "c": 8.466}, "sites": [["Ti", "4c", 0, 0.0285, 0.25], ["Ti", "8f", 0, 0.379, 0.0362], ["Sn", "4c", 0, 0.7432, 0.25], ["O", "4a", 0, 0, 0]], "relaxed_in": "r²SCAN", "starting_structure": "a calculated one from the Open Quantum Materials Database"}, "values": {"unscreened_plasma_energy_of_free_electrons_eV": 3.25, "least_unscreened_plasma_energy_over_polarisations_eV": 2.51, "polarisation_of_plasmon_and_onset": "along a", "lowest_plasmon_eV": 16.14, "interband_onset_eV": null, "reflectance_percent": {"450 nm": 50, "550 nm": 51, "633 nm": 54, "650 nm": 54}, "permittivity_at_633_nm": {"ε1": -0.77, "ε2": 20}, "interband_ε2": {"0.5 eV": 63, "0.75 eV": 41, "1 eV": 34, "1.25 eV": 32, "1.5 eV": 27, "2 eV": 19, "3 eV": 13, "5 eV": 8.1}, "plasmonic_quality_−ε1/ε2_at_633_nm": 0.04, "colour_CIELAB": {"L*": 77, "a*": 1, "b*": 2, "C*": 2}, "sunlight_absorbed_by_an_opaque_piece_percent": 43, "daylight_through_a_10_nm_film_percent": 26, "width_of_hyperbolic_range_eV": 0.0, "absorption_of_a_small_sphere_in_water_um2_per_um3": {"400 to 700 nm": 16, "700 to 1350 nm": 5.2}, "mean_interband_ε2_from_800_to_2500_nm": 37}, "ground_state": {"method": "r²SCAN", "program": "dft", "energy_above_hull_meV_per_atom": 59, "magnetic_order": "none"}, "notes_on_the_results": {"notes": ["The free electrons' plasma energy is 3.25 eV (3.8 along a, 2.5 along b and 3.3 along c). The plasmon is given for light polarised along a, where the crystal conducts best. That polarisation's ε₁ first rises through zero at 1.18 eV, but with an ε₂ of 30 that is too damped to count as a plasmon. The lowest zero that is sharp, or has little loss, is the plasmon at 16.14 eV.", "For light polarised along a, the ε₂ of the transitions between bands is already over 1 at 0.3 eV, the lowest energy that is looked at, so no onset is given. A clear window, in which it stays under 1 just above the plasmon, is looked for only where the plasmon lies under 5 eV.", "At 633 nm, by axis, ε is −1.1 + 16i along a, −2.6 + 24i along b and 1.3 + 19i along c. Depending on the polarisation, it reflects 52% along a, 58% along b and 51% along c, a contrast of 7 points.", "The absorption of a small sphere of it in water has no strong, clear peak between 0.5 and 5 eV, but rises to 58 μm² per μm³ by 5 eV. The sphere's plasmon needs ε₁ near −3.5 and a small ε₂.", "From 1.63 eV to 3.08 eV, ε₁ is negative for one polarisation and positive for another, and that is the widest of several such stretches. But to count as hyperbolic it has to be larger in size than ε₂ in both, and no such range is 0.05 eV wide. Within that stretch it comes nearest at 1.80 eV, where ε is −5.0 + 17i along a, −1.0 + 23i along b and 3.1 + 18i along c."]}, "run_times": {"this_property": ["r²SCAN single point with independent-particle optics (10 atoms, 432 k-points, 76 empty bands): 52 min on 4 vCPUs (AMD EPYC)."]}}